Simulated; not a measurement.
{"formula": "Ni8Au", "space_group": "I4/mmm", "property": "optical response and colour of a metal", "method": {"name": "r²SCAN", "program": "dft", "known_error": "In our tests on 21 metals, its reflectance near 633 nm missed the measured one by 4 percentage points in the median, but by 19 to 28 in copper, TiN and AuAl₂, and in an earlier test by 38 in VN."}, "notes": ["The spectrum is that of independent particles, without local fields or spin–orbit coupling. The free electrons' damping isn't calculated, but taken as 0.1 eV. The transitions between bands are smeared by 0.1 eV, and their lifetimes, which would smooth peaks and dips, are left out.", "A reflectance is a flat surface's at normal incidence, and the colour is that of its mirror reflection in daylight. They and ε are means over polarisations. The film is free-standing and has that mean ε, and the sunlight is AM1.5G. The sphere is far smaller than the wavelength, and a value for a range is a mean over photon energy.", "These are the figures of the magnetic order that is given, and can change much with that order. The plasma energy and colour can be far off if the moments are false.", "The lowest plasmon is taken as the first energy at which ε₁ rises through zero with an ε₂ under 2, or under 5 if that zero is sharp.", "The remaining notes are on the crystal's structure and ground state.", "r²SCAN can give a metal moments that are too large, or that the real one lacks, and can choose the wrong order."], "values": {"unscreened_plasma_energy_of_free_electrons_eV": 6.42, "least_unscreened_plasma_energy_over_polarisations_eV": 6.22, "polarisation_of_plasmon_and_onset": "none, as they are those of the mean ε", "lowest_plasmon_eV": null, "interband_onset_eV": null, "reflectance_percent": {"450 nm": 65, "550 nm": 71, "633 nm": 74, "650 nm": 74}, "permittivity_at_633_nm": {"ε1": -18, "ε2": 20}, "interband_ε2": {"0.5 eV": 66, "0.75 eV": 40, "1 eV": 31, "1.25 eV": 31, "1.5 eV": 29, "2 eV": 18, "3 eV": 9.6, "5 eV": 5.4}, "plasmonic_quality_−ε1/ε2_at_633_nm": 0.92, "colour_CIELAB": {"L*": 87, "a*": 1, "b*": 5, "C*": 5}, "sunlight_absorbed_by_an_opaque_piece_percent": 26, "daylight_through_a_10_nm_film_percent": 23, "width_of_hyperbolic_range_eV": 0.0, "absorption_of_a_small_sphere_in_water_um2_per_um3": {"400 to 700 nm": 16, "700 to 1350 nm": 3.3}, "mean_interband_ε2_from_800_to_2500_nm": 37}, "structure": {"cell": {"a": 7.58, "c": 3.547}, "sites": [["Ni", "8h", 0.325, 0.325, 0], ["Ni", "8i", 0.3408, 0, 0], ["Au", "2a", 0, 0, 0]], "relaxed_in": "r²SCAN", "starting_structure": "a guess, made by putting other elements into a known structure and scaling its cell"}, "ground_state": {"method": "r²SCAN", "program": "dft", "energy_above_hull_meV_per_atom": 59, "magnetic_order": "ferromagnetic"}, "notes_on_the_results": {"notes": ["The free electrons' plasma energy is 6.42 eV (6.5 across c and 6.2 along c). The mean ε₁ first rises through zero at 9.69 eV, but with an ε₂ of 2.5 that is too damped to count as a plasmon. With such a loss a zero counts only if its width is under a fifth of its energy, and this one's width is more than that energy. The mean ε has no plasmon up to 24 eV.", "Up to 8 eV, the mean ε₂ of the transitions between bands has a local peak of 6.2 at 5.6 eV. It is already over 1 at 0.3 eV, the lowest energy that is looked at, so no onset is given.", "The absorption of a small sphere of it in water has no strong, clear peak between 0.5 and 5 eV, but rises to 78 μm² per μm³ by 5 eV. The sphere's plasmon needs ε₁ near −3.5 and a small ε₂."]}, "run_times": {"this_property": ["r²SCAN single point with independent-particle optics (9 atoms, 1,029 k-points, 160 bands, k·p interpolation between the k-points, spin-polarised): 5.2 min on 4 vCPUs (AMD EPYC)."]}}